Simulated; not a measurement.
{"formula": "Sr2AgBi2", "space_group": "C2/m", "property": "optical response and colour of a metal", "method": {"name": "r²SCAN+rVV10", "program": "dft", "known_error": "In our tests on 21 metals, its reflectance near 633 nm missed the measured one by 4 percentage points in the median, but by 19 to 28 in copper, TiN and AuAl₂, and in an earlier test by 38 in VN."}, "notes": ["The spectrum is that of independent particles, without local fields or spin–orbit coupling. The free electrons' damping isn't calculated, but taken as 0.1 eV. The transitions between bands are smeared by 0.1 eV, and their lifetimes, which would smooth peaks and dips, are left out.", "A reflectance is a flat surface's at normal incidence, and the colour is that of its mirror reflection in daylight. They and ε are means over polarisations. The film is free-standing and has that mean ε, and the sunlight is AM1.5G. The sphere is far smaller than the wavelength, and a value for a range is a mean over photon energy. The dip is the lowest clear local minimum from 390 to 750 nm, and its place is only rough.", "r²SCAN+rVV10 puts the filled d bands of Ag too high, so any transitions from them begin too low, in a true metal by some tenths of an eV.", "The lowest plasmon is taken as the first energy at which ε₁ rises through zero with an ε₂ under 2, or under 5 if that zero is sharp. The strongest peak of energy loss can lie far higher. Over 8 eV ε₁ often grazes zero, so the plasmon can be many eV wide, and another zero could have counted. Its energy hasn't been tested against measurement."], "values": {"unscreened_plasma_energy_of_free_electrons_eV": 1.68, "least_unscreened_plasma_energy_over_polarisations_eV": 0.95, "polarisation_of_plasmon_and_onset": "in the direction in which the crystal conducts best", "lowest_plasmon_eV": 10.7, "interband_onset_eV": null, "reflectance_percent": {"450 nm": 37, "550 nm": 41, "633 nm": 46, "650 nm": 46}, "permittivity_at_633_nm": {"ε1": 5.2, "ε2": 12}, "dip_in_reflectance": {"wavelength_nm": 470, "reflectance_percent": 37}, "interband_ε2": {"0.5 eV": 29, "0.75 eV": 20, "1 eV": 17, "1.25 eV": 12, "1.5 eV": 12, "2 eV": 12, "3 eV": 13, "5 eV": 5.7}, "colour_CIELAB": {"L*": 71, "a*": 2, "b*": 5, "C*": 6}, "sunlight_absorbed_by_an_opaque_piece_percent": 56, "daylight_through_a_10_nm_film_percent": 38, "width_of_hyperbolic_range_eV": 0.0, "absorption_of_a_small_sphere_in_water_um2_per_um3": {"400 to 700 nm": 16, "700 to 1350 nm": 5.0}, "mean_interband_ε2_from_800_to_2500_nm": 17}, "structure": {"cell": {"a": 12.423, "b": 4.826, "c": 11.767, "beta": 114.99}, "sites": [["Sr", "4i", 0.0177, 0, 0.3479], ["Sr", "4i", 0.1743, 0, 0.1053], ["Ag", "4i", 0.3012, 0, 0.6608], ["Bi", "4i", 0.3355, 0, 0.4125], ["Bi", "4i", 0.4609, 0, 0.1193]], "relaxed_in": "r²SCAN+rVV10", "starting_structure": "a calculated one from the Alexandria database"}, "ground_state": {"method": "r²SCAN+rVV10", "program": "dft", "energy_above_hull_meV_per_atom": 71, "magnetic_order": "none"}, "notes_on_the_results": {"notes": ["The free electrons' plasma energy is 1.68 eV (2.4 at 13° from c, 1.4 along b and 1.0 at 38° from a). The plasmon is given for light polarised in the direction in which the crystal conducts best. That polarisation's ε₁ first rises through zero at 0.26 eV, but with an ε₂ of 131 that is too damped to count as a plasmon. The lowest zero that is sharp, or has little loss, is the plasmon at 10.70 eV.", "Up to 8 eV, the mean ε₂ of the transitions between bands has a local peak of 14 at 3.2 eV. For light polarised in the direction in which the crystal conducts best, the ε₂ of the transitions between bands is already over 1 at 0.3 eV, the lowest energy that is looked at, so no onset is given. A clear window, in which it stays under 1 just above the plasmon, is looked for only where the plasmon lies under 5 eV.", "At 633 nm, by axis, ε is −5.2 + 10i at 16° from c, 10 + 14i at 41° from a and 10 + 12i along b. Depending on the polarisation, the reflectance runs from 40 to 55%, a contrast of 16 points by the unrounded values.", "The absorption of a small sphere of it in water has no strong, clear peak between 0.5 and 5 eV, but rises to 85 μm² per μm³ by 5 eV. The sphere's plasmon needs ε₁ near −3.5 and a small ε₂.", "From 0.3 eV, the lowest energy that is looked at, to 2.52 eV, ε₁ is negative for one polarisation and positive for another, and that is the widest of several such stretches. But to count as hyperbolic it has to be larger in size than ε₂ in both, and no such range is 0.05 eV wide. Within that stretch it comes nearest at 1.96 eV, where ε is −5.2 + 10i at 16° from c and 10 + 12i along b.", "The remaining notes are on the crystal's structure and ground state.", "Spin–orbit coupling takes the ground state's density of states at the Fermi level from 0.14 to 0.20 per eV per atom."]}, "run_times": {"this_property": ["r²SCAN+rVV10 single point with independent-particle optics (10 atoms, 200 k-points, 100-point k-mesh for the optics, 176 bands, k·p interpolation between the k-points): 54 s on 16 vCPUs (AMD EPYC)."]}}